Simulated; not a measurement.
{"formula": "Bi2CdO2Se2", "space_group": "P4_2/nmc", "property": "relaxed structure and formation energy", "method": {"name": "r²SCAN", "program": "dft", "known_error": "On compounds other than oxides and halides in our tests, it missed measured formation enthalpies by 0.06 eV per atom and volumes by 1.6% on average. Its competing phases and elements may have used any of our builds. Put on one zero, their energies agreed within 0.13 meV per atom in nine of ten, but about one magnetic run in fifty ended in another state."}, "notes": ["A learned potential took the relaxation's first steps, and DFT finished it. No distortion of lower symmetry was looked for, except any that an order of spins or orbitals brings, so the crystal may be unstable against one.", "The values with spin–orbit coupling rest on a further run, with no atom moved. All the others leave it out. In our tests on four compounds of Pb, formation energies lay 0.12 eV per atom below measured enthalpies on average without the coupling, and 0.03 below with it.", "The hull is built from a list of measured and predicted phases of these elements, in the same method. Most of those were relaxed by a learned potential and then loosely by DFT, which in a few left the potential's cell as it was.", "Without spin–orbit coupling, which lowers free atoms of Tl, Pb, Bi and Po, the cohesive energy is too high.", "Our list of phases has no other structure of this formula, so none was compared.", "Without spin–orbit coupling, the gap in r²SCAN of a compound of Pb, Bi or Po can be far wider than the real one, as it is in PbTe and Bi₂Te₃.", "With spin–orbit coupling a gap in r²SCAN is usually too narrow, so it needn't be nearer the real one than the gap without."], "structure": {"origin_choice": 2, "cell": {"a": 3.947, "c": 18.782}, "sites": [["Bi", "4d", 0.25, 0.25, 0.0662], ["Cd", "2a", 0.75, 0.25, 0.75], ["O", "4c", 0.75, 0.25, 0.5008], ["Se", "4d", 0.25, 0.25, 0.345]], "relaxed_in": "r²SCAN", "before_relaxation": {"source": "a calculated one, made by putting other elements into a structure from the Materials Project or the Crystallography Open Database and relaxing it with the learned potential PET-OMat", "space_group": "P4_2/nmc", "origin_choice": 2, "cell": {"a": 3.98, "c": 18.955}, "sites": [["Bi", "4d", 0.25, 0.25, 0.0666], ["Cd", "2a", 0.75, 0.25, 0.75], ["O", "4c", 0.75, 0.25, 0.5007], ["Se", "4d", 0.25, 0.25, 0.3454]]}}, "values": {"formation_energy_eV_per_atom": -0.948, "energy_above_hull_meV_per_atom": 20, "cohesive_energy_eV_per_atom": 3.29, "band_gap_eV": 1.37, "gap_is_direct": false, "least_direct_gap_eV": 1.69, "density_g_per_cm3": 8.18, "volume_Å3_per_atom": 20.9, "magnetic_order": "none", "formation_energy_with_spin_orbit_eV_per_atom": -0.819, "band_gap_with_spin_orbit_eV": 1.09, "least_direct_gap_with_spin_orbit_eV": 1.27, "dimensions_of_bonding": 3, "is_polar": false, "nearest_neighbours_Å": {"Bi–O": 2.32, "Cd–Se": 2.66}, "neighbours": {"Bi": "4 O (2 at 2.32 and 2 at 2.34 Å) and 4 Se at 3.25 Å", "Cd": "4 Se at 2.66 Å [CdSe₄ tetrahedron, angles 96 to 117°]", "O": "4 Bi (2 at 2.32 and 2 at 2.34 Å)", "Se": "2 Cd at 2.66 Å (96° apart) and 4 Bi at 3.25 Å"}, "shortest_distances_of_other_pairs_Å": {"Bi–Bi": 3.74, "Cd–Cd": 3.95, "Bi–Cd": 3.98}, "lowest_mixture_of_other_formulas": [{"formula": "Bi2O2Se", "space_group": "I4/mmm", "share_of_atoms": 0.714, "formation_energy_eV_per_atom": -1.048, "structure_is_from": "the Materials Project"}, {"formula": "CdSe", "space_group": "P6_3mc", "share_of_atoms": 0.286, "formation_energy_eV_per_atom": -0.765, "structure_is_from": "the Materials Project"}], "energy_above_that_mixture_meV_per_atom": 20}, "notes_on_the_results": {"notes": ["Through its 4 O and 4 Se, Bi shares faces with 4 Bi, edges with 4 Bi and 2 Cd, and corners with 4 Bi and 4 Cd. Through its 4 Se, Cd shares edges with 4 Bi, and corners with 8 Bi and 4 Cd (Cd–Se–Cd 96°).", "The strongest bonds, judged by their lengths, form layers, but the longer bonds between those, of which the shortest is Bi–Se at 3.25 Å, add up to enough for the network to count as three-dimensional.", "The formation energy is relative to rhombohedral Bi, hcp Cd, O₂ molecules and trigonal Se.", "No moments survive from a start with parallel spins.", "The band gap is indirect, from a point near k = (0.46, 0, 0) to a point near k = (0, 0, 0.2). The least direct gap lies at a point near k = (0, 0, 0.03). Here k is in the reciprocal axes of the conventional cell."]}, "run_times": {"relaxation_and_ground_state": ["r²SCAN single point, 2 runs (14 atoms, 32 k-points): 11 s and 21 s (spin-polarised) on 4 vCPUs (Intel Xeon).", "r²SCAN relaxation (14 atoms, 32 k-points, 6 steps): 39 s on 4 vCPUs (Intel Xeon).", "r²SCAN relaxation (14 atoms, 128 k-points, 2 steps): 9 s on 16 vCPUs (Intel Xeon).", "r²SCAN single point with band energies, 3 runs (14 atoms, 32 k-points): from 13 s (bands at 7 k-points) to 31 s (bands at 40 k-points) on 4 vCPUs (Intel Xeon), summing to 64 s.", "r²SCAN+SOC single point with band energies, 2 runs (14 atoms, 32 k-points): 14 s (with a search for the band edges over many further k-points) and 26 s (bands at 15 k-points) on 16 vCPUs (Intel Xeon).", "Together these used 22 vCPU-minutes."]}}